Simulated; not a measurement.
{"series": "Guests put into the same voids of amorphous Ru₃₇Ta₃₇N₂₆, in which only the guest changes", "guest": "Nb", "host": "amorphous Ru₃₇Ta₃₇N₂₆", "what": "One extra Nb atom, put in turn into each cell's roomiest void and the roomiest that lies 4.5 Å or more from that, and the lowest way that was found out of the place in which it comes to rest. That can be the site of a host atom, which it has pushed away. These are single hops, often uphill or with neighbours moving too, and not a path across the film.", "method": "Plane-wave PAW DFT in our DFT code, in neutral cells at the host's own lattice, with a Gaussian smearing of 0.1 eV and no vibrational terms. r²SCAN relaxed the atoms to about 0.025 eV/Å, and ran climbing-image elastic bands to 0.06, at the one k-point (¼, ¼, ¼) and without the program's default test that a top has only one unstable direction. Its energies are single points with a search for lower electronic states, on a shifted 2×2×2 mesh, with a smooth cutoff centred on 510 eV, and are extrapolated to no smearing. PBEsol and RPBE have the same structures, scaled to the host's volume in that functional, with no relaxation or search of their own, so a very low barrier can come out negative. They start from r²SCAN's state, or for a foreign guest from V to Ni afresh, with a moment on it.", "search": "The learned potential PET-MAD-S 1.6 let the guest fall, up to six times, to any lower state that it found within 2 Å or behind a barrier under 0.3 eV. It then pulled it in up to 16 directions until it rested in a well 2 Å or more away, and relaxed up to six of those paths. r²SCAN ran up to four of the lowest. From r²SCAN's start, another learned potential then made bands to up to 32 points around the guest, and r²SCAN ran up to three of the lowest. Where r²SCAN met a lower start, both searches proposed again from there, for up to six rounds in all. r²SCAN's lowest band from the last start that moves the guest 1.8 Å or more is given, with any that ends in a well preferred.", "definitions": "The solution energy is the cell's with the guest, less the host's and that of an atom of the guest's element. Where the host relaxed to a lower state once the guest was taken out, that state is the reference (host_settled_by_eV). The barrier is the path's top over its start, and the top over the element is the sum of those two. Any settling of the glass along the path counts in its top and end. Where the guest's resting place includes the chief moves of a still lower state, which the same cell reached once a guest was taken out in another run, that one is the reference (host_settled_in_another_run_by_eV). An element's reference is its crystal, relaxed in each functional: body-centred cubic Nb. A rate is (kT/h) exp(−barrier/kT), with that prefactor assumed, for a guest that is already at the start. It ignores the hop back, and so is no rate of diffusion. Neighbours lie within 0.45 Å of the sum of the two covalent radii. Charges and volumes are Bader's, and are null where the program warned of unstable basins at or beside the guest, and for Be, whose charges proved erratic. Moments are Hirshfeld's, and in a host that is otherwise no magnet a small one on the cell alone may be an artefact. atoms_near lists those within 3.6 Å of the guest, by their x, y and z from it in Å. band is at the one k-point, and gives each image's distance of the guest from its start in Å, and its energy in eV. Of the other bands, an unfinished one was usually stopped as too high, so its top is no saddle, and one to no well ends under 0.05 eV below its top. band's_warnings are the program's own codes. estimated_change_at_a_relaxed_volume_eV comes from the pressures and the bulk modulus, and isn't included in any value.", "lab_check": "This missed its check. It rests on three loose measurements of Cu's activation energy, with a mark of 25% on average. The last probably includes the energy of solution, and our mean top over the element is 58% under it. We found no value that we could use for amorphous Ta–N, Ta–Si–N, Ti–Si–N, W–N or a carbide. In 32 scored cases in metallic glasses the same barrier was on average 53% off, and too low in all. So these single hops' barriers and rates shouldn't be taken for those of long-range diffusion. No solution energy was checked.", "known_errors": "Sites differ, so in nitrides and carbides a case's mean solution energy has a standard error of about 0.24 eV (34% of its typical size), and its mean barrier one of 0.23 eV (18%). In other hosts those are 0.16 eV (26%) and 0.18 eV (16%). A missed path leaves a barrier too high, and a missed site leaves a solution energy too high and usually its barrier too low. A settling of the glass that no run exposed counts as binding, and leaves a solution energy too low. The later rounds of the search lowered the first round's top by over 0.1 eV in 161 of 791 voids. In 5% of hops the motion across the top is chiefly the host's, so the barrier of the guest's own step may differ. In 15 cases, a search twice as hard from another seed moved 90 solution energies by a mean of 0.24 eV (31% of their mean size): 22 down and 14 up by over 0.1 eV, and at worst by 2.0. It moved 88 barriers by a mean of 0.29 eV (22% of their mean size): 22 down and 24 up by over 0.1 eV, and at worst by 2.5. It moved those 15 cases' mean barriers by a mean of 0.16 eV (12% of their mean size). Going from the one k-point to the mesh moved 1309 barriers of voids and vacancies by a mean of 0.05 eV (5% of their mean size), and a 3×3×3 mesh then moved 16 voids' barriers by a mean of 0.02 eV (1% of their mean size). VASP's r²SCAN, on the same structures, differed from 23 barriers by a mean of 0.005 eV (0.5% of their mean size). The test of a top's order left 13 voids' barriers unchanged, 12 of them in metallic glasses. Three more, in trial cells of nitrides, gave no comparison, as the repeat found a lower start. No larger cell was tried.", "the_host": {"cells": "3 periodic cells with no surface, chosen from four or five for a low energy and no strong Bragg peak, though so small a cell can be partly ordered or demixed. Learned potentials quenched them from the melt (NEP89, under 1 GPa, at about 40 and 100 K/ps), with springs to keep hot anions from pairing. The learned PET-MAD-S 1.6 annealed each briefly and kept whichever of 540 or more local disturbances, swaps of unlike atoms among them, lowered it, and r²SCAN relaxed it to about zero stress. Such a glass can still settle further, and a deposited film can be more porous, less pure or crystalline.", "atoms_in_a_cell": {"N": 28, "Ru": 40, "Ta": 40}, "in_r²SCAN_without_spin": {"density_g_cm3": 13.24, "one_cell's_rough_bulk_modulus_GPa": 230, "states_at_the_Fermi_level_per_eV_and_atom": 0.48, "mean_Bader_charges_e": {"N": -1.59, "Ru": -0.57, "Ta": 1.68}}}, "over_the_voids": {"solution_energy_eV": {"count": 6, "mean": {"r²SCAN": 0.12, "PBEsol": -0.19, "RPBE": 0.11}, "r²SCAN's_range": [-0.71, 0.75], "r²SCAN's_standard_error": 0.22, "methods'_agreement_beyond_0.05_eV": {"on_each_member's_sign": {"agree": 4, "disagree": 2}, "on_each_pair's_order": {"agree": 11, "disagree": 3, "too_close_to_tell": 1}}}, "barrier_eV": {"count": 6, "mean": {"r²SCAN": 1.76, "PBEsol": 1.8, "RPBE": 1.65}, "r²SCAN's_range": [2.61], "r²SCAN's_standard_error": 0.25, "methods'_agreement_beyond_0.05_eV": {"on_each_member's_sign": {"agree": 6, "disagree": 0}, "on_each_pair's_order": {"agree": 14, "disagree": 0, "too_close_to_tell": 1}}}, "top_over_the_element_eV": {"count": 6, "mean": {"r²SCAN": 1.88, "PBEsol": 1.61, "RPBE": 1.75}, "r²SCAN's_range": [3.01], "r²SCAN's_standard_error": 0.29, "methods'_agreement_beyond_0.05_eV": {"on_each_member's_sign": {"agree": 6, "disagree": 0}, "on_each_pair's_order": {"agree": 11, "disagree": 3, "too_close_to_tell": 1}}}}, "voids": [{"cell": 1, "solution_energy_eV": {"r²SCAN": -0.71, "PBEsol": -0.54, "RPBE": -0.91}, "barrier_eV": {"r²SCAN": 2.41, "PBEsol": 2.55, "RPBE": 2.24}, "top_over_the_element_eV": {"r²SCAN": 1.7, "PBEsol": 2.01, "RPBE": 1.33}, "end_over_start_eV": {"r²SCAN": 2.27, "PBEsol": 2.43, "RPBE": 2.13}, "log10_of_the_hop's_rate_per_s": {"100 °C": {"r²SCAN": -19.7, "PBEsol": -21.6, "RPBE": -17.3, "spread": 4.3}, "400 °C": {"r²SCAN": -4.9, "PBEsol": -6.0, "RPBE": -3.6, "spread": 2.4}}, "host_settled_in_another_run_by_eV": {"r²SCAN": 0.14}, "in_r²SCAN": {"start's_distance_from_the_void_Å": 0.5, "at_the_start": {"neighbours": {"N": {"count": 3, "shortest_Å": 2.0, "mean_Å": 2.19}, "Ru": {"count": 5, "shortest_Å": 2.49, "mean_Å": 2.68}, "Ta": {"count": 5, "shortest_Å": 2.81, "mean_Å": 3.09}}, "charge_e": 1.49, "volume_Å³": 11.6, "moment_μB": 0.0, "atoms_near": "N -0.41 1.95 0.19; N 1.86 -0.76 0.30; Ru -2.38 -0.64 -0.35; N 0.51 0.12 -2.50; Ru -0.93 -1.65 1.77; Ru -0.25 -1.77 -1.93; Ru 1.33 2.03 -1.14; Ta -0.29 1.45 2.39; Ru 1.59 -0.60 2.46; Ta 1.24 -2.74 0.22; Ta 2.37 -0.61 -1.78; Ta -1.52 0.56 -2.85; Ta -2.77 1.82 -0.21; N 1.69 1.42 2.82"}, "host_atoms_displaced_over_1_Å_at_the_start": {"Ru": 1}, "rise_in_the_cell's_pressure_on_insertion_GPa": 4.99, "estimated_change_at_a_relaxed_volume_eV": {"solution_energy": -0.43, "barrier": -0.27}, "at_the_top": {"neighbours": {"N": {"count": 2, "shortest_Å": 1.95, "mean_Å": 2.01}, "Ru": {"count": 3, "shortest_Å": 2.37, "mean_Å": 2.86}, "Ta": {"count": 7, "shortest_Å": 2.71, "mean_Å": 3.09}}, "charge_e": 1.31, "volume_Å³": 13.6, "moment_μB": 0.0, "cell's_moment_μB": 0.5, "atoms_near": "N -0.87 0.51 1.67; N 0.30 -1.32 -1.56; Ru 2.06 1.09 -0.43; Ta -1.86 -0.88 -1.76; N -0.63 0.85 -2.62; Ta 2.11 -1.84 -0.48; N -2.58 0.96 -0.91; N 1.61 -1.92 1.52; Ta -0.36 2.50 1.62; Ta 0.19 2.60 -1.62; Ru -0.41 -3.00 -0.67; Ru -2.33 -1.83 0.98; Ta 1.40 0.16 -2.86; Ta -3.00 0.55 1.14; Ta -0.48 -0.02 3.53"}, "moving_most_across_the_top": "the guest", "at_the_end": {"neighbours": {"N": {"count": 4, "shortest_Å": 1.95, "mean_Å": 2.26}, "Ru": {"count": 3, "shortest_Å": 2.43, "mean_Å": 2.94}, "Ta": {"count": 8, "shortest_Å": 2.61, "mean_Å": 3.14}}, "charge_e": 1.34, "volume_Å³": 13.0, "moment_μB": 0.0}, "jump_Å": 2.1, "neighbours_left_behind": 4, "other_atoms_that_moved_over_1_Å": ["Ru 1.1"], "band": [[0.0, 0.0], [0.1, 0.06], [0.1, 0.18], [0.3, 0.29], [0.5, 0.44], [0.8, 0.73], [1.1, 0.96], [1.4, 1.73], [1.8, 2.39], [2.1, 2.31]], "other_bands'_tops_eV": ["2.46", "2.56 (unfinished)", "2.56 (unfinished)"], "moved_with_spin": false, "rise_in_the_cell's_pressure_from_start_to_top_GPa": 1.27}}, {"cell": 1, "took_the_site_of_a_host_atom": "Ta", "solution_energy_eV": {"r²SCAN": 0.4, "PBEsol": 0.11, "RPBE": 0.14}, "barrier_eV": {"r²SCAN": 2.61, "PBEsol": 2.61, "RPBE": 2.42}, "top_over_the_element_eV": {"r²SCAN": 3.01, "PBEsol": 2.73, "RPBE": 2.56}, "end_over_start_eV": {"r²SCAN": 1.82, "PBEsol": 1.83, "RPBE": 1.77}, "log10_of_the_hop's_rate_per_s": {"100 °C": {"r²SCAN": -22.4, "PBEsol": -22.4, "RPBE": -19.8, "spread": 2.6}, "400 °C": {"r²SCAN": -6.4, "PBEsol": -6.4, "RPBE": -5.0, "spread": 1.4}}, "host_settled_in_another_run_by_eV": {"r²SCAN": 0.14}, "in_r²SCAN": {"start's_distance_from_the_void_Å": 2.4, "at_the_start": {"neighbours": {"N": {"count": 3, "shortest_Å": 2.06, "mean_Å": 2.09}, "Ru": {"count": 5, "shortest_Å": 2.7, "mean_Å": 2.93}, "Ta": {"count": 7, "shortest_Å": 2.93, "mean_Å": 3.14}}, "charge_e": 1.56, "volume_Å³": 12.4, "moment_μB": 0.0}, "host_atoms_displaced_over_1_Å_at_the_start": {"N": 3, "Ru": 1, "Ta": 1}, "rise_in_the_cell's_pressure_on_insertion_GPa": 3.93, "estimated_change_at_a_relaxed_volume_eV": {"solution_energy": -0.26, "barrier": -0.33}, "at_the_top": {"neighbours": {"N": {"count": 3, "shortest_Å": 2.02, "mean_Å": 2.29}, "Ru": {"count": 5, "shortest_Å": 2.42, "mean_Å": 2.84}, "Ta": {"count": 5, "shortest_Å": 2.7, "mean_Å": 3.0}}, "charge_e": 1.23, "volume_Å³": 13.3, "moment_μB": 0.0}, "moving_most_across_the_top": "N, 4.6 Å from the guest", "at_the_end": {"neighbours": {"N": {"count": 2, "shortest_Å": 2.11, "mean_Å": 2.12}, "Ru": {"count": 6, "shortest_Å": 2.34, "mean_Å": 2.82}, "Ta": {"count": 6, "shortest_Å": 2.77, "mean_Å": 3.15}}, "charge_e": 1.26, "volume_Å³": 13.1, "moment_μB": 0.0}, "jump_Å": 3.38, "neighbours_left_behind": 8, "other_atoms_that_moved_over_1_Å": ["N 2.9", "Ta 2.1", "N 2.0", "N 1.7", "Ru 1.5", "N 1.1", "Ta 1.0", "Ru 1.0"], "band": [[0.0, 0.0], [0.6, 0.31], [0.9, 0.46], [0.7, 1.07], [1.0, 1.94], [2.0, 2.16], [2.3, 2.61], [2.5, 2.52], [3.0, 1.91], [3.1, 2.07], [3.4, 1.89]], "band's_warnings": ["neb_end_point"], "other_bands'_tops_eV": ["3.96", "3.33 (unfinished)", "4.52 (unfinished)", "4.76 (unfinished)"], "moved_with_spin": false, "rise_in_the_cell's_pressure_from_start_to_top_GPa": 1.85}}, {"cell": 2, "solution_energy_eV": {"r²SCAN": -0.35, "PBEsol": -1.0, "RPBE": -0.27}, "end_over_start_eV": {"PBEsol": 1.05, "RPBE": 0.94}, "log10_of_the_hop's_rate_per_s": {"100 °C": {"r²SCAN": -2.9, "PBEsol": -4.0, "RPBE": -1.3, "spread": 2.7}, "400 °C": {"r²SCAN": 4.4, "PBEsol": 3.8, "RPBE": 5.3, "spread": 1.5}}, "in_r²SCAN": {"start's_distance_from_the_void_Å": 0.8, "at_the_start": {"neighbours": {"N": {"count": 5, "shortest_Å": 2.13, "mean_Å": 2.17}, "Ta": {"count": 8, "shortest_Å": 2.91, "mean_Å": 3.08}}, "charge_e": 1.62, "volume_Å³": 14.0, "moment_μB": 0.0}, "host_atoms_displaced_over_1_Å_at_the_start": {}, "rise_in_the_cell's_pressure_on_insertion_GPa": 0.45, "estimated_change_at_a_relaxed_volume_eV": {"solution_energy": 0.0, "barrier": -0.02}, "at_the_top": {"neighbours": {"N": {"count": 5, "shortest_Å": 2.06, "mean_Å": 2.26}, "Ru": {"count": 1, "shortest_Å": 3.08, "mean_Å": 3.08}, "Ta": {"count": 8, "shortest_Å": 2.7, "mean_Å": 3.12}}, "charge_e": 1.46, "volume_Å³": 13.7, "moment_μB": 0.0}, "moving_most_across_the_top": "the guest", "at_the_end": {"neighbours": {"N": {"count": 4, "shortest_Å": 2.05, "mean_Å": 2.16}, "Ru": {"count": 1, "shortest_Å": 2.67, "mean_Å": 2.67}, "Ta": {"count": 7, "shortest_Å": 2.68, "mean_Å": 2.98}}, "charge_e": 1.29, "volume_Å³": 13.6, "moment_μB": 0.0}, "jump_Å": 2.94, "neighbours_left_behind": 9, "other_atoms_that_moved_over_1_Å": ["N 1.2"], "band": [[0.0, 0.0], [0.4, 0.47], [1.1, 0.76], [1.5, 0.59], [1.8, 0.27], [1.8, 0.24], [1.9, 0.22], [2.1, 0.8], [2.5], [2.8, 1.22], [2.9, 1.2]], "other_bands'_tops_eV": ["1.58 (unfinished)", "2.34 (unfinished)", "2.39 (unfinished)", "4.26 (unfinished)"], "moved_with_spin": false, "rise_in_the_cell's_pressure_from_start_to_top_GPa": 0.73}}, {"cell": 2, "solution_energy_eV": {"r²SCAN": 0.31, "PBEsol": -0.22, "RPBE": 0.33}, "barrier_eV": {"r²SCAN": 1.42, "PBEsol": 1.41, "RPBE": 1.45}, "top_over_the_element_eV": {"r²SCAN": 1.73, "PBEsol": 1.19, "RPBE": 1.78}, "end_over_start_eV": {"r²SCAN": 1.21, "PBEsol": 1.34, "RPBE": 1.27}, "log10_of_the_hop's_rate_per_s": {"100 °C": {"r²SCAN": -6.3, "PBEsol": -6.1, "RPBE": -6.7, "spread": 0.6}, "400 °C": {"r²SCAN": 2.5, "PBEsol": 2.6, "RPBE": 2.3, "spread": 0.3}}, "in_r²SCAN": {"start's_distance_from_the_void_Å": 0.7, "at_the_start": {"neighbours": {"N": {"count": 5, "shortest_Å": 2.08, "mean_Å": 2.12}, "Ta": {"count": 10, "shortest_Å": 2.72, "mean_Å": 3.17}}, "charge_e": 1.69, "volume_Å³": 11.7, "moment_μB": 0.0}, "host_atoms_displaced_over_1_Å_at_the_start": {}, "rise_in_the_cell's_pressure_on_insertion_GPa": 1.69, "estimated_change_at_a_relaxed_volume_eV": {"solution_energy": -0.06, "barrier": -0.01}, "at_the_top": {"neighbours": {"N": {"count": 6, "shortest_Å": 2.11, "mean_Å": 2.24}, "Ru": {"count": 1, "shortest_Å": 3.26, "mean_Å": 3.26}, "Ta": {"count": 7, "shortest_Å": 2.7, "mean_Å": 2.99}}, "charge_e": 1.68, "volume_Å³": 11.6, "moment_μB": 0.0, "atoms_near": "N 0.10 -2.04 -0.51; N -0.46 1.93 0.89; N -0.25 1.32 -1.71; N -2.01 -0.45 0.73; N 2.21 0.09 -0.22; N 0.95 0.33 2.37; Ta -2.31 0.78 -1.14; Ta 1.82 1.73 1.06; Ta -1.26 0.74 2.42; Ta 1.80 -1.36 -1.73; Ta -1.93 -2.30 -0.51; Ta -0.09 3.12 -0.67; Ru 1.90 1.48 -2.20; Ta 1.18 -3.32 0.71"}, "moving_most_across_the_top": "the guest", "at_the_end": {"neighbours": {"N": {"count": 5, "shortest_Å": 2.14, "mean_Å": 2.17}, "Ru": {"count": 2, "shortest_Å": 2.96, "mean_Å": 3.12}, "Ta": {"count": 7, "shortest_Å": 2.67, "mean_Å": 2.98}}, "charge_e": 1.62, "volume_Å³": 12.0, "moment_μB": 0.0}, "jump_Å": 2.49, "neighbours_left_behind": 8, "other_atoms_that_moved_over_1_Å": ["N 1.2", "Ta 1.1"], "band": [[0.0, 0.0], [0.3, 0.13], [0.8, 0.27], [0.9, 0.1], [1.1, 0.37], [1.4, 0.36], [1.6, 0.82], [1.7, 1.29], [2.0, 1.55], [2.5, 1.29]], "other_bands'_tops_eV": ["1.89 (unfinished)", "2.56 (unfinished)", "4.05 (unfinished)"], "moved_with_spin": false, "rise_in_the_cell's_pressure_from_start_to_top_GPa": 0.17}}, {"cell": 3, "solution_energy_eV": {"r²SCAN": 0.32, "PBEsol": -0.06, "RPBE": 0.45}, "barrier_eV": {"r²SCAN": 1.73, "PBEsol": 1.79, "RPBE": 1.65}, "top_over_the_element_eV": {"r²SCAN": 2.05, "PBEsol": 1.73, "RPBE": 2.1}, "end_over_start_eV": {"r²SCAN": 1.45, "PBEsol": 1.64, "RPBE": 1.3}, "log10_of_the_hop's_rate_per_s": {"100 °C": {"r²SCAN": -10.5, "PBEsol": -11.2, "RPBE": -9.4, "spread": 1.8}, "400 °C": {"r²SCAN": 0.2, "PBEsol": -0.2, "RPBE": 0.8, "spread": 1.0}}, "in_r²SCAN": {"start's_distance_from_the_void_Å": 0.4, "at_the_start": {"neighbours": {"N": {"count": 5, "shortest_Å": 2.03, "mean_Å": 2.15}, "Ru": {"count": 2, "shortest_Å": 3.23, "mean_Å": 3.28}, "Ta": {"count": 8, "shortest_Å": 2.68, "mean_Å": 3.0}}, "charge_e": 1.62, "volume_Å³": 11.5, "moment_μB": 0.0}, "host_atoms_displaced_over_1_Å_at_the_start": {}, "rise_in_the_cell's_pressure_on_insertion_GPa": 1.85, "estimated_change_at_a_relaxed_volume_eV": {"solution_energy": -0.06, "barrier": -0.01}, "at_the_top": {"neighbours": {"N": {"count": 5, "shortest_Å": 2.07, "mean_Å": 2.34}, "Ru": {"count": 1, "shortest_Å": 2.61, "mean_Å": 2.61}, "Ta": {"count": 7, "shortest_Å": 2.61, "mean_Å": 3.0}}, "charge_e": 1.3, "volume_Å³": 12.6, "moment_μB": 0.0, "atoms_near": "N -0.44 -2.00 0.30; N -0.35 1.90 0.82; N 0.76 0.96 -1.73; Ru -0.81 -0.18 -2.48; Ta 1.67 1.70 1.07; N 1.74 -0.15 1.98; Ta -2.35 -1.28 -0.42; Ta 1.74 -2.06 0.52; N -2.60 0.19 0.99; Ta -0.88 2.41 -1.24; N -0.86 -0.22 2.96; Ta 2.76 0.31 -1.36; Ta -1.75 1.60 2.32"}, "moving_most_across_the_top": "the guest", "at_the_end": {"neighbours": {"N": {"count": 3, "shortest_Å": 2.05, "mean_Å": 2.09}, "Ru": {"count": 2, "shortest_Å": 2.32, "mean_Å": 2.59}, "Ta": {"count": 7, "shortest_Å": 2.76, "mean_Å": 2.96}}, "charge_e": 1.25, "volume_Å³": 12.1, "moment_μB": 0.0}, "jump_Å": 2.08, "neighbours_left_behind": 8, "other_atoms_that_moved_over_1_Å": [], "band": [[0.0, 0.0], [0.1, 0.15], [0.4, 0.56], [0.9, 1.58], [1.3, 1.84], [1.7, 1.78], [2.1, 1.55]], "other_bands'_tops_eV": ["1.84", "2.15 (unfinished)", "2.23 (unfinished)", "2.50 (unfinished)"], "moved_with_spin": false, "rise_in_the_cell's_pressure_from_start_to_top_GPa": 0.18}}, {"cell": 3, "solution_energy_eV": {"r²SCAN": 0.75, "PBEsol": 0.54, "RPBE": 0.89}, "barrier_eV": {"r²SCAN": 1.23, "PBEsol": 1.21, "RPBE": 1.09}, "top_over_the_element_eV": {"r²SCAN": 1.99, "PBEsol": 1.75, "RPBE": 1.98}, "end_over_start_eV": {"r²SCAN": 1.03, "PBEsol": 1.03, "RPBE": 0.85}, "log10_of_the_hop's_rate_per_s": {"100 °C": {"r²SCAN": -3.8, "PBEsol": -3.5, "RPBE": -1.8, "spread": 2.0}, "400 °C": {"r²SCAN": 3.9, "PBEsol": 4.1, "RPBE": 5.0, "spread": 1.1}}, "in_r²SCAN": {"start's_distance_from_the_void_Å": 2.3, "at_the_start": {"neighbours": {"N": {"count": 3, "shortest_Å": 2.13, "mean_Å": 2.22}, "Ru": {"count": 4, "shortest_Å": 2.4, "mean_Å": 2.68}, "Ta": {"count": 7, "shortest_Å": 2.91, "mean_Å": 3.24}}, "charge_e": 1.49, "volume_Å³": 12.1, "moment_μB": 0.0}, "host_atoms_displaced_over_1_Å_at_the_start": {"N": 1, "Ru": 1, "Ta": 1}, "rise_in_the_cell's_pressure_on_insertion_GPa": 2.36, "estimated_change_at_a_relaxed_volume_eV": {"solution_energy": -0.11, "barrier": -0.04}, "at_the_top": {"neighbours": {"N": {"count": 3, "shortest_Å": 2.13, "mean_Å": 2.26}, "Ru": {"count": 5, "shortest_Å": 2.6, "mean_Å": 2.92}, "Ta": {"count": 7, "shortest_Å": 2.91, "mean_Å": 3.29}}, "charge_e": 1.42, "volume_Å³": 13.6, "moment_μB": 0.0, "atoms_near": "N -1.95 0.09 -0.84; N 0.72 0.16 -2.11; N -0.12 2.38 -0.48; Ru 0.01 -2.11 1.52; Ru 2.35 -0.62 -1.15; Ta -0.11 2.34 1.72; Ru 0.20 0.05 2.99; Ta 0.28 -2.90 -0.79; Ta -1.24 0.44 -2.75; Ru 2.45 -0.75 1.67; Ta -2.22 2.21 -0.42; Ru -2.21 0.65 2.28; Ta -2.40 -1.91 -1.66; N 1.97 2.58 1.41"}, "moving_most_across_the_top": "Ru, 2.6 Å from the guest", "at_the_end": {"neighbours": {"N": {"count": 1, "shortest_Å": 2.07, "mean_Å": 2.07}, "Ru": {"count": 7, "shortest_Å": 2.55, "mean_Å": 2.9}, "Ta": {"count": 6, "shortest_Å": 2.64, "mean_Å": 3.13}}, "charge_e": 1.14, "volume_Å³": 13.4, "moment_μB": 0.0}, "jump_Å": 3.07, "neighbours_left_behind": 9, "other_atoms_that_moved_over_1_Å": ["Ru 2.1", "Ta 2.1", "Ru 1.5", "Ta 1.0", "N 1.0"], "band": [[0.0, 0.0], [0.3, 0.7], [0.7, 0.84], [0.9, 1.27], [0.9, 1.16], [1.4, 1.17], [1.9, 0.69], [2.3, 0.46], [2.6, 0.82], [2.7, 0.84], [3.1, 0.85]], "band's_warnings": ["neb_end_point"], "other_bands'_tops_eV": ["1.94 (unfinished)", "2.19 (unfinished)", "4.93 (unfinished)", "3.84 (unfinished)"], "moved_with_spin": false, "rise_in_the_cell's_pressure_from_start_to_top_GPa": 0.43}}], "run_times": ["a search for paths on the learned potential PET-MAD-S 1.6 (109 atoms): 3,625 s on 16 vCPUs (AMD EPYC).", "r²SCAN relaxations and elastic bands in our DFT code, for a guest in a void, 12 runs (109 atoms): 50 to 158 s each on one H100.", "searches for saddles and their ends with a learned potential, and not DFT, 6 runs (109 atoms): 29 to 170 s each on one shared H100.", "searches for lower electronic states, and single points in r²SCAN, PBEsol and RPBE, in our DFT code, 7 runs (108 to 109 atoms): 48 to 168 s each on one H100.", "r²SCAN relaxation of an element's crystal in our DFT code (1 atoms): 9 s on 8 vCPUs (AMD EPYC).", "PBEsol relaxation of an element's crystal in our DFT code (1 atoms): 7 s on 8 vCPUs (AMD EPYC).", "RPBE relaxation of an element's crystal in our DFT code (1 atoms): 6 s on 8 vCPUs (AMD EPYC).", "searches for lower electronic states, and single points in r²SCAN, PBEsol and RPBE, in our DFT code, 2 runs (108 atoms): 45 to 55 s each on one H200."]}